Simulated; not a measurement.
{"material": "amorphous Ta₀.₆Ga₀.₄O₂.₁ on Si", "family": "amorphous insulators on silicon, germanium and other cubic channels", "design": {"channel": "Si", "host": "Ta", "guest": "Ga", "share": 0.4, "nitrogen": 0}, "what": "one cell of amorphous Ta₀.₆Ga₀.₄O₂.₁", "formula": "Ga14Ta20O71", "method": "Quenched from the melt with the learned potential PET-MAD, which also gave the vibrations, and relaxed with its cell in r²SCAN (our DFT code). The gap with vibrations is from one snapshot, so its difference from the gap at rest is noisy. A gap is at Γ. It passes over one filled level for every 20 anions, and up to as many empty ones that are spread over fewer than ten atoms. The optical permittivity is from r²SCAN in VASP.", "check_against_measurements": {"summary": "This method failed its check, against internal photoemission from one group on 12 channels and photoemission from seven groups on silicon. Between channels, a change in the insulator's conduction edge over the channel's valence edge was 0.68 eV off (root mean square), where 0.5 was allowed and predicting no change gives 0.70. A change of insulator was 0.69 eV off for electrons, against 0.64, and 0.87 for holes, against 0.92. Without silica, both were about twice as far off as predicting no change. Against internal photoemission, the conduction edges of insulators other than silica lay 0.5 eV too low on silicon, on average, and 0.5 eV too high on germanium. Barriers for holes were 0.7 eV too high on average, and Al₂O₃'s and HfO₂'s on silicon 0.9 to 2.3 eV too high. Nine of the alloy channels weren't compared, SiGe among them. The channel's gap, which the barrier for electrons subtracts, is unchecked, as are the density, the permittivity and the bonds.", "properties": {}}, "caveats": ["By our own rule, a cell is partly crystallised if its cations' strongest Bragg peak is over half a perfect crystal's. Glassy ones have 0.15 to 0.4 of it, and some lie between.", "The hybrid's gaps of these glasses can miss those of real films by about 2 eV either way. Silica's is 9.9 eV against a measured 8.9 (Afanas'ev and Stesmans, 2000)."], "quench_ps": 14.1, "partly_crystallised": false, "density_g_cm3": 6.051, "optical_permittivity_zz": 3.343, "gap_ev": {"r2scan": 3.825, "hse06": 4.928, "dielectric_dependent_pbe0": 6.162, "dielectric_dependent_pbe0_with_vibrations": 5.687}, "cations": {"Ga": {"anions_around": 4.429, "median_bond_angstrom": 1.87}, "Ta": {"anions_around": 5.45, "median_bond_angstrom": 1.938}}, "largest_force_left_ev_angstrom": 0.06, "structure_from_learned_potential": {"lattice_angstrom": [[11.742, 0.0, 0.0], [0.0, 11.742, 0.0], [0.0, 0.0, 11.742]], "sites_fractional": [["Ga", 0.9386, 0.688, 0.859], ["O", 0.5954, 0.4608, 0.4943], ["O", 0.6988, 0.1357, 0.9258], ["Ga", 0.1063, 0.4769, 0.8356], ["O", 0.0916, 0.7153, 0.481], ["O", 0.6956, 0.8939, 0.906], ["O", 0.7349, 0.3872, 0.8613], ["O", 0.7488, 0.1638, 0.2464], ["O", 0.1447, 0.8299, 0.7336], ["O", 0.3684, 0.5858, 0.203], ["O", 0.1285, 0.5054, 0.6169], ["O", 0.5136, 0.1366, 0.164], ["O", 0.1007, 0.9851, 0.3649], ["O", 0.0018, 0.2588, 0.7059], ["Ta", 0.1751, 0.1014, 0.2916], ["Ga", 0.9591, 0.985, 0.4384], ["O", 0.3475, 0.3792, 0.6284], ["O", 0.7827, 0.6532, 0.8812], ["Ga", 0.7955, 0.6593, 0.0529], ["Ta", 0.4936, 0.287, 0.124], ["O", 0.719, 0.5323, 0.6657], ["Ga", 0.7587, 0.4782, 0.4971], ["Ta", 0.8684, 0.2211, 0.6277], ["O", 0.5449, 0.3522, 0.7197], ["O", 0.849, 0.2681, 0.0834], ["O", 0.6773, 0.9837, 0.4134], ["O", 0.4729, 0.9075, 0.0516], ["Ta", 0.0553, 0.3717, 0.3112], ["O", 0.7324, 0.2077, 0.7113], ["O", 0.2315, 0.571, 0.7838], ["O", 0.6378, 0.7115, 0.0639], ["O", 0.8835, 0.0358, 0.0496], ["Ta", 0.4, 0.017, 0.474], ["Ga", 0.3281, 0.4675, 0.2979], ["O", 0.2718, 0.949, 0.5477], ["Ta", 0.2832, 0.7009, 0.142], ["O", 0.1895, 0.4263, 0.2409], ["O", 0.8906, 0.0019, 0.285], ["O", 0.1353, 0.6675, 0.1782], ["Ta", 0.7754, 0.8662, 0.2696], ["Ga", 0.5682, 0.49, 0.648], ["O", 0.8545, 0.6072, 0.4889], ["Ga", 0.6046, 0.8415, 0.4562], ["Ta", 0.6346, 0.2656, 0.839], ["Ta", 0.6219, 0.087, 0.3013], ["Ta", 0.0155, 0.5921, 0.5383], ["O", 0.3363, 0.3023, 0.0847], ["Ta", 0.7985, 0.0187, 0.9178], ["O", 0.0999, 0.053, 0.7926], ["O", 0.3874, 0.4791, 0.9329], ["Ta", 0.8015, 0.3856, 0.1854], ["Ta", 0.3711, 0.6118, 0.8574], ["Ga", 0.1329, 0.2024, 0.7688], ["Ta", 0.8264, 0.7699, 0.5715], ["O", 0.6671, 0.7676, 0.3364], ["O", 0.2732, 0.1813, 0.7072], ["O", 0.4935, 0.1713, 0.8041], ["O", 0.9705, 0.4585, 0.187], ["O", 0.9569, 0.6511, 0.013], ["O", 0.0589, 0.1486, 0.1797], ["O", 0.9621, 0.5274, 0.8122], ["O", 0.5839, 0.2152, 0.3893], ["O", 0.3119, 0.5167, 0.4466], ["O", 0.0405, 0.9227, 0.5749], ["O", 0.1736, 0.3325, 0.8571], ["O", 0.3042, 0.6992, 0.9801], ["O", 0.5502, 0.3052, 0.9772], ["O", 0.2721, 0.0536, 0.1747], ["Ta", 0.8991, 0.139, 0.1792], ["O", 0.4948, 0.724, 0.8648], ["O", 0.6766, 0.9587, 0.1875], ["O", 0.439, 0.5705, 0.6975], ["O", 0.1266, 0.2427, 0.3706], ["O", 0.284, 0.699, 0.594], ["O", 0.8678, 0.847, 0.4339], ["O", 0.9014, 0.1063, 0.5239], ["O", 0.6717, 0.7629, 0.5762], ["O", 0.3016, 0.1158, 0.395], ["O", 0.7756, 0.5129, 0.1001], ["O", 0.3271, 0.8295, 0.2164], ["O", 0.8861, 0.0559, 0.7941], ["O", 0.962, 0.8425, 0.8653], ["O", 0.7444, 0.4296, 0.3427], ["Ga", 0.0476, 0.5631, 0.1005], ["Ta", 0.2933, 0.5295, 0.6015], ["O", 0.6356, 0.3493, 0.182], ["O", 0.4707, 0.9936, 0.3209], ["O", 0.4686, 0.8753, 0.5095], ["O", 0.9174, 0.2838, 0.2856], ["Ga", 0.2608, 0.3862, 0.9855], ["O", 0.1449, 0.4941, 0.9948], ["Ta", 0.1829, 0.8231, 0.5826], ["Ga", 0.7934, 0.5158, 0.804], ["Ta", 0.0052, 0.9367, 0.7414], ["Ga", 0.592, 0.3688, 0.3572], ["O", 0.4649, 0.1284, 0.5694], ["O", 0.9458, 0.6825, 0.6639], ["O", 0.4502, 0.3733, 0.2774], ["O", 0.8435, 0.3558, 0.5522], ["Ga", 0.3999, 0.9677, 0.1787], ["O", 0.834, 0.7706, 0.1623], ["O", 0.022, 0.4746, 0.4251], ["Ta", 0.5721, 0.8147, 0.9728], ["Ta", 0.4166, 0.2339, 0.6805], ["O", 0.8516, 0.8856, 0.6723]]}, "structure_after_r2scan": {"lattice_angstrom": [[11.953, -0.101, 0.167], [-0.101, 11.566, -0.234], [0.167, -0.234, 11.385]], "sites_fractional": [["Ga", 0.9112, 0.7219, 0.8517], ["O", 0.5864, 0.4659, 0.4952], ["O", 0.7161, 0.1324, 0.9045], ["Ga", 0.097, 0.4761, 0.8547], ["O", 0.052, 0.6864, 0.5263], ["O", 0.7015, 0.893, 0.8914], ["O", 0.73, 0.3888, 0.8698], ["O", 0.7484, 0.1764, 0.2494], ["O", 0.123, 0.817, 0.7356], ["O", 0.3486, 0.6139, 0.2126], ["O", 0.1285, 0.4762, 0.6232], ["O", 0.5126, 0.1335, 0.1626], ["O", 0.1009, 0.9908, 0.3306], ["O", 0.042, 0.2513, 0.7069], ["Ta", 0.1822, 0.1092, 0.265], ["Ga", 0.9784, 0.9879, 0.4301], ["O", 0.3452, 0.3544, 0.622], ["O", 0.7687, 0.6533, 0.8828], ["Ga", 0.7844, 0.6585, 0.0534], ["Ta", 0.4902, 0.2856, 0.1183], ["O", 0.7083, 0.5171, 0.6698], ["Ga", 0.7496, 0.4747, 0.5084], ["Ta", 0.9034, 0.2206, 0.6403], ["O", 0.5391, 0.3418, 0.7216], ["O", 0.8501, 0.2727, 0.0777], ["O", 0.6834, 0.9962, 0.4189], ["O", 0.4811, 0.9102, 0.0394], ["Ta", 0.0588, 0.3843, 0.2988], ["O", 0.754, 0.2274, 0.6939], ["O", 0.2299, 0.5492, 0.7906], ["O", 0.6381, 0.7213, 0.0734], ["O", 0.8772, 0.0409, 0.0379], ["Ta", 0.3771, 0.9824, 0.4535], ["Ga", 0.3262, 0.479, 0.289], ["O", 0.2595, 0.8745, 0.4708], ["Ta", 0.2656, 0.7245, 0.1448], ["O", 0.1944, 0.4363, 0.2071], ["O", 0.8911, 0.0125, 0.281], ["O", 0.1159, 0.7034, 0.1863], ["Ta", 0.783, 0.8715, 0.2685], ["Ga", 0.5563, 0.482, 0.655], ["O", 0.8557, 0.5937, 0.4958], ["Ga", 0.6195, 0.8546, 0.4726], ["Ta", 0.6438, 0.2561, 0.8274], ["Ta", 0.6239, 0.0904, 0.304], ["Ta", 0.9841, 0.5272, 0.5935], ["O", 0.3395, 0.3009, 0.0841], ["Ta", 0.8143, 0.0118, 0.8942], ["O", 0.1154, 0.0558, 0.8143], ["O", 0.3714, 0.4928, 0.9678], ["Ta", 0.7985, 0.3852, 0.1889], ["Ta", 0.3613, 0.6095, 0.8704], ["Ga", 0.1496, 0.208, 0.8113], ["Ta", 0.846, 0.7599, 0.5577], ["O", 0.6814, 0.7731, 0.3462], ["O", 0.3025, 0.1996, 0.7959], ["O", 0.5313, 0.1404, 0.7658], ["O", 0.967, 0.4758, 0.1887], ["O", 0.9473, 0.6503, 0.9877], ["O", 0.0567, 0.1521, 0.1591], ["O", 0.9615, 0.4851, 0.7776], ["O", 0.5688, 0.2177, 0.3945], ["O", 0.3018, 0.5036, 0.4459], ["O", 0.0707, 0.9461, 0.5691], ["O", 0.1468, 0.3353, 0.9119], ["O", 0.2925, 0.7205, 0.9778], ["O", 0.5466, 0.2878, 0.9655], ["O", 0.2797, 0.0695, 0.1389], ["Ta", 0.9008, 0.1429, 0.1747], ["O", 0.498, 0.7068, 0.87], ["O", 0.6848, 0.9602, 0.187], ["O", 0.4274, 0.5573, 0.7036], ["O", 0.1451, 0.2587, 0.3432], ["O", 0.2735, 0.6793, 0.6047], ["O", 0.8878, 0.8498, 0.4216], ["O", 0.9245, 0.1198, 0.5143], ["O", 0.6961, 0.7749, 0.5824], ["O", 0.3001, 0.0988, 0.3727], ["O", 0.7719, 0.5155, 0.1091], ["O", 0.3159, 0.859, 0.2107], ["O", 0.9007, 0.0785, 0.7658], ["O", 0.9373, 0.8783, 0.8682], ["O", 0.7447, 0.412, 0.3568], ["Ga", 0.0303, 0.5959, 0.105], ["Ta", 0.2883, 0.5043, 0.6074], ["O", 0.6326, 0.3509, 0.1811], ["O", 0.4787, 0.984, 0.3134], ["O", 0.4814, 0.8838, 0.5207], ["O", 0.9249, 0.2909, 0.2844], ["Ga", 0.2386, 0.4049, 0.0358], ["O", 0.1388, 0.5291, 0.0056], ["Ta", 0.1667, 0.7851, 0.575], ["Ga", 0.7949, 0.511, 0.8041], ["Ta", 0.0256, 0.9497, 0.7335], ["Ga", 0.5833, 0.3711, 0.3558], ["O", 0.3896, 0.0963, 0.5778], ["O", 0.9125, 0.665, 0.693], ["O", 0.4485, 0.3873, 0.2707], ["O", 0.8874, 0.3845, 0.5793], ["Ga", 0.4078, 0.9896, 0.163], ["O", 0.8442, 0.7697, 0.1583], ["O", 0.0364, 0.4742, 0.4301], ["Ta", 0.5804, 0.8115, 0.9659], ["Ta", 0.4166, 0.2155, 0.6902], ["O", 0.8857, 0.8819, 0.6573]]}, "run_times": ["r²SCAN and HSE06 on the channel's crystal in our DFT code (8 atoms): 26 s on 16 vCPUs (Intel Xeon).", "melt, quench and vibrations of the glass with PET-MAD, 6 runs (105 atoms): 2,636 to 2,889 s each on 4 vCPUs (AMD EPYC).", "r²SCAN relaxation of the glass in our DFT code, 6 runs (105 atoms): 192 to 932 s each on 16 vCPUs (AMD EPYC, Intel Xeon).", "levels of the glass in our DFT code, once with HSE06 and twice with dielectric-dependent PBE0, 6 runs (105 atoms): 303 to 545 s each on 16 vCPUs (AMD EPYC, Intel Xeon).", "melt and quench of the insulator on the channel with PET-MAD, 10 runs (222 atoms): 634 to 1,440 s each on 16 vCPUs (AMD EPYC, Intel Xeon).", "r²SCAN relaxation of the stack in our DFT code, 10 runs (222 atoms): 136 to 588 s each on 16 vCPUs (AMD EPYC, Intel Xeon)."]}